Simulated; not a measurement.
{"formula": "Y3RhAg", "space_group": "C2/m", "property": "electric field gradients and quadrupole couplings", "method": {"name": "r²SCAN", "program": "dft", "known_error": "In our tests on 74 crystals, 83 quadrupole couplings of various elements lay typically 10% from the measured ones, and within 25% four times in five, though small ones can be far off."}, "notes": ["The gradients are for atoms at rest. Vzz is the tensor's principal value of largest size. A site's number counts its element's sites in the structure's order."], "caution": "Some of these results are doubtful; see the notes after them.", "structure": {"cell": {"a": 6.36, "b": 15.793, "c": 5.615, "beta": 119.14}, "sites": [["Y", "4g", 0, 0.193, 0], ["Y", "8j", 0.1885, 0.3926, 0.3629], ["Rh", "4h", 0, 0.2485, 0.5], ["Ag", "4i", 0.2287, 0, 0.0531]], "relaxed_in": "r²SCAN", "starting_structure": "a calculated one from the Alexandria database"}, "values": {"sites": {"Y1": {"Vzz_1e21_V_per_m2": 5.65, "asymmetry": 0.15}, "Y2": {"Vzz_1e21_V_per_m2": 5.17, "asymmetry": 0.77}, "Rh": {"Vzz_1e21_V_per_m2": -6.93, "asymmetry": 0.97}, "Ag": {"Vzz_1e21_V_per_m2": 2.06, "asymmetry": 0.89, "Vzz_axis": "along b"}}}, "ground_state": {"method": "r²SCAN", "program": "dft", "energy_above_hull_meV_per_atom": 64, "magnetic_order": "none"}, "notes_on_the_results": {"notes": ["By Löwdin's projections, Ag's d orbitals hold 9.75 electrons, and dxy + dx²−y² − (dxz + dyz)/2 − dz² is +0.01, with z along the axis of Vzz. These counts move charge from anions to cations, so they compare only between sites with like neighbours, and to about 0.03 electron. A positive imbalance makes Vzz more positive, but uneven p orbitals, which aren't counted, often outweigh it.", "At Y1, Y2 and Rh, a coarser mesh of k-points may change the gradient by up to a quarter, or by 0.04 × 10²¹ V/m² where it is small.", "Where the asymmetry is near 1, Vzz's sign and axis say little."]}, "run_times": {"this_property": ["r²SCAN single point with electric field gradients, 2 runs (10 atoms): 20 s (720 k-points) and 38 s (1,890 k-points) on 16 vCPUs (AMD EPYC).", "r²SCAN single point (10 atoms, 384 k-points): 19 s on 16 vCPUs (AMD EPYC).", "Together these used 21 vCPU-minutes."]}}